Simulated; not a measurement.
{"formula": "Er2FeC4", "space_group": "Ibam", "property": "magnetic moments under pressure", "method": {"name": "r²SCAN, from cells of slightly less and more volume with the shape and atoms relaxed, at 0 K", "program": "our DFT code", "known_error": "In our tests of r²SCAN on three strongly magnetic metals, the net moment's fall with pressure was within 12% of the measured one in two of them, but three times too small in YFe₂, and in 29 crystals whose d ln m/d ln V was 1 or more, another meta-GGA found no magnetic order in half, and typically differed by a factor of two in the rest; none of those tests used our PAW files with 4f in the core."}, "notes": ["The remaining notes are on the crystal's structure and ground state.", "Er is calculated as trivalent, with its 4f electrons held in the core, so their moment and levels are left out. Its PAW file is pslibrary's, regenerated with an added f projector that was set by agreement with VASP."], "caution": "The crystal's structure or ground state is in some doubt; see the notes after the results.", "values": {"log_moment_slope_with_log_volume": 3.29, "hydrostatic_bulk_modulus_GPa": 158}, "structure": {"cell": {"a": 7.424, "b": 9.462, "c": 4.958}, "sites": [["Er", "8j", 0.1562, 0.3556, 0], ["Fe", "4a", 0, 0, 0.25], ["C", "8j", 0.161, 0.6294, 0], ["C", "8j", 0.1665, 0.078, 0]], "relaxed_in": "r²SCAN", "starting_structure": "a calculated one from the Materials Project"}, "ground_state": {"method": "r²SCAN", "program": "our DFT code", "energy_above_hull_meV_per_atom": 0, "magnetic_order_without_4f_moments": "antiferromagnetic"}, "notes_on_the_results": {"notes": ["With 2% less and more volume (steps of 0.02 in ln V), and the shape and atoms relaxed, in the same magnetic order, the pressure changes by +3.31 and −3.02 GPa, which is a bulk modulus of 158 GPa. Each 1% of volume changes a by 0.20%, b by 0.50% and c by 0.30%.", "The integral of the spin density's size, which is 0.12 μB per atom, changes by −6.46% when squeezed and by +6.69% when stretched, so d ln m/d ln V is 3.29.", "The remaining notes are on the crystal's structure and ground state.", "DFT often gives a metal weak moments, outside its 4f shells, that the real one lacks, so this one's may not be real."]}, "run_times": {"this_property": ["Our DFT code, r²SCAN relaxation in a fixed cell, 9 runs (28 atoms, 288 k-points, spin-polarised): from 57 s (3 steps) to 2.1 min (5 steps) on 16 vCPUs (AMD EPYC), summing to 12 min."]}}